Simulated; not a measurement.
{"subject": "Segregation of Ti in place of Cu to the coincidence interface of Al-terminated θ-CuAl2(001) with TiN(001)", "series": ["Guests in place of Cu at the coincidence interface of Al-terminated θ-CuAl2(001) with TiN(001), in which the guest changes", "Ti in place of Cu at the interfaces of CuAl2 (θ phase), in which the other material or the faces that meet changes"], "method": "Plane-wave PAW r²SCAN, at a cutoff of 510 eV, with no spin–orbit coupling, zero-point energy or entropy. The periodic cell has 136 sites and one guest for every 0.72 nm² of the interface, 8.5 Å from its images. Its size is fixed, and its second interface, whose atoms are held, is 15.1 Å away across the CuAl2. The learned potential PET-MAD proposed forms at the interface from 14 starts. r²SCAN relaxed 2 of those forms, mostly the likeliest to be lowest. The perfect crystal, in a cell of 96 sites, was searched likewise. Throughout, the perfect crystal included, the guest replaces one Cu atom. It may prefer another sort of site, which isn't compared here. A guest beside a vacancy wasn't tried, and a large one may lie lower there. Nor was it tried on the sites of the TiN or inside that, where it may lie lower. Relaxations ran to 0.015 eV/Å, looser than the program's default, on 5 k-points with a Gaussian smearing of 0.25 eV. Each energy is a single point on 35 k-points, at a smearing of 0.15 eV, with a search for lower electronic states, extrapolated to no smearing. In those the program solves a few k-points and interpolates to the rest, which isn't its default, and the search's trials take a coarser mesh. The other cells' meshes are about as dense. The other methods are such single points on r²SCAN's lowest structures, scaled to their own volume of CuAl2: PBEsol (480 eV, lengths × 1.0011) and RPBE (480 eV, lengths × 1.0199). Neighbours are an element's atoms up to 1.25 times as far as its nearest. A segregation energy is a form's energy less that of the guest's lowest form in the perfect crystal, so a negative one means that the interface binds it. Whether the guest would dissolve or precipitate isn't tested.", "known_errors": "In our tests on 6 cases at interfaces, twice the area moved the lowest segregation energy by 0.04 eV on average (8% of the mean size, and at most 0.11 eV), and the change in the work of separation by 0.07 eV on average (8% of the mean size, and at most 0.18 eV). Harder searches on other potentials found a form over 0.05 eV lower, in the bulk or at the interface, in none of 20 random cases, and on the faces in 4 of 20. None of those tests had a compound wire or SiO2. ", "lab_check": "Too few measurements could be compared to pass or fail our segregation energies at interfaces. Against the only one, a loosely measured enthalpy at Al's interface with Al₂O₃, r²SCAN bound the guest too weakly, by 57% of the measured size.", "clean_interface": {"method": "r²SCAN", "surface_cells_of_wire_and_partner": [1, 4], "angle_between_their_shortest_lattice_vectors_deg": 0.0, "wire_strain_percent": 0, "partner_principal_strains_percent": [0.3, 0.3], "wire_thickness_A": 15.1, "partner_thickness_A": 8.5, "wire_atoms_in_a_full_layer": 12, "wire_atoms_added_at_the_interface": 0, "wires_outer_layers": [{"atoms": 8, "spacing_from_the_partners_first_layer_A": 2.02}, {"atoms": 4, "spacing_from_the_partners_first_layer_A": 3.23}], "pairs_across_the_interface": {"Al-N": {"shortest_A": 1.96, "within_2.3_A": {"pairs_per_nm2": 11.1, "mean_A": 1.96}}, "Al-Ti": {"shortest_A": 2.92, "within_3.37_A": {"pairs_per_nm2": 44.4, "mean_A": 2.97}}, "Cu-N": {"shortest_A": 3.82}, "Cu-Ti": {"shortest_A": 3.28, "within_3.5_A": {"pairs_per_nm2": 5.6, "mean_A": 3.28}}}, "work_of_separation_J_m2": 1.68, "work_of_adhesion_against_a_perfect_face_J_m2": 1.68, "work_of_parting_one_layer_within_the_wire_J_m2": 2.53, "found_by": "learned potentials' searches over translations and the number of the wire's formula units, with the lowest forms relaxed in r²SCAN. The orientation and termination were chosen, and the interface was kept sharp."}, "in_the_perfect_crystal": [{"form": "in place of Cu", "r²SCAN": {"site_without_the_guest": {"neighbours": "2 Cu at a mean 2.40 Å and 8 Al at a mean 2.56 Å", "Voronoi_volume_A3": 12.1}, "guest_to_neighbours_A": {"Cu": [2.42, 2.42], "Al": [2.65, 2.65, 2.65, 2.65, 2.66, 2.66, 2.66, 2.66]}, "guest_Voronoi_volume_A3": 13.3, "largest_move_of_the_host_A": 0.11, "guest_Bader_charge_e": 0.63, "guest_Hirshfeld_moment_muB": 0.0}, "PBEsol": {"guest_Hirshfeld_moment_muB": 0.0}, "RPBE": {"guest_Hirshfeld_moment_muB": 0.0}}], "at_the_interface": [{"form": "in place of Cu, 2.2 Å from the plane", "such_places_per_nm2": 5.55, "r²SCAN": {"site_without_the_guest": {"neighbours": "8 Al at a mean 2.55 Å, 1 Cu at a mean 2.51 Å and 1 Ti at a mean 3.28 Å", "Voronoi_volume_A3": 13.1}, "guest_to_neighbours_A": {"Cu": [2.47], "Al": [2.56, 2.56, 2.56, 2.56, 2.67, 2.67, 2.67, 2.67], "Ti": [3.35]}, "guest_Voronoi_volume_A3": 14.1, "largest_move_of_the_host_A": 0.15, "guest_Bader_charge_e": 0.61, "guest_Hirshfeld_moment_muB": 0.0, "segregation_energy_eV": -0.44}, "PBEsol": {"guest_Hirshfeld_moment_muB": 0.0}, "RPBE": {"guest_Hirshfeld_moment_muB": 0.0}}], "lowest_form": {"segregation_energy_eV": {"r²SCAN": -0.44, "PBEsol": -0.34, "RPBE": -0.4}, "agreement": "The methods agree on the sign. In r²SCAN, PBEsol and RPBE the interface binds the guest. They span 0.10 eV, or 23% of the largest."}, "cohesion": {"method": "The cell is parted between its two materials by 13 Å of vacuum, with a dipole correction, and relaxed. The change in the work of separation is the guest's energy on the faces less that in its lowest form at the interface (Rice and Wang's measure), so a positive one strengthens it and a negative one embrittles it. This is ideal brittle parting, with no plasticity, and it matters only as far as the guest gathers there. r²SCAN relaxed 4 of the potential's forms on the faces. The two materials stay joined at the cell's second interface.", "lab_check": "This sort missed its lab check, of the sign of a guest's effect on adhesion. With the guest in the lowest form that counted on either face, r²SCAN (in some cases r²SCAN+rVV10) had the right sign in 12 of 13 cases where it lowers a measured adhesion, and in 6 of 11 where it raises one (3 of 11 before we found values on oxides' faces unsound, and stopped counting them). With the guest kept on the wire's face those were 9 of 13 and 9 of 11. Most of the measurements are loose, and a bare face can be far more reactive than a real one.", "doubts": ["Some of these results are doubtful; see the notes after them."], "with_the_guest_on_the_face_of_the_wire": {"form": "in place of Cu, 0.8 Å beneath the outermost plane of the face of CuAl2", "r²SCAN": {"site_without_the_guest": {"neighbours": "8 Al at a mean 2.54 Å and 1 Cu at a mean 2.46 Å", "Voronoi_volume_A3": 13.7}, "guest_off_that_site_A": 0.58, "guest_to_neighbours_A": {"Al": [2.64, 2.65, 2.66, 2.69, 2.74, 2.8, 2.8, 2.88, 3.03], "Cu": [2.66]}, "guest_Voronoi_volume_A3": 17.7, "largest_move_of_the_host_A": 0.99, "guest_Bader_charge_e": 0.84, "guest_Hirshfeld_moment_muB": 0.0, "change_in_work_function_eV": 0.15, "segregation_energy_eV": -0.37}, "PBEsol": {"guest_Hirshfeld_moment_muB": 0.0}, "RPBE": {"guest_Hirshfeld_moment_muB": 0.0}, "change_in_work_of_separation_eV_per_guest": {"r²SCAN": 0.07, "PBEsol": 0.21, "RPBE": 0.15}, "at_this_coverage": {"r²SCAN": {"J_m2": 0.02, "percent_of_the_clean_work": 0.9}}, "agreement": "The methods agree on the sign. In r²SCAN, PBEsol and RPBE it raises the work of separation of the interface. They span 0.14 eV, or 67% of the largest."}, "with_the_guest_on_the_face_of_the_other_material": {"form": "1.9 Å beyond the outermost plane of the face of TiN, with one Cu site left empty on the other face", "r²SCAN": {"site_without_the_guest": {"neighbours": "8 Al at a mean 2.54 Å and 1 Cu at a mean 2.46 Å", "Voronoi_volume_A3": 13.7}, "guest_to_neighbours_A": {"N": [1.88]}, "largest_move_of_the_host_A": 0.31, "guest_Bader_charge_e": 0.41, "guest_Hirshfeld_moment_muB": 1.23, "change_in_work_function_eV": -0.07, "segregation_energy_eV": 2.15}, "PBEsol": {"guest_Hirshfeld_moment_muB": 1.23}, "RPBE": {"guest_Hirshfeld_moment_muB": 1.26}, "change_in_work_of_separation_eV_per_guest": {"r²SCAN": 2.59, "PBEsol": 2.82, "RPBE": 2.64}, "at_this_coverage": {"r²SCAN": {"J_m2": 0.58, "percent_of_the_clean_work": 34.3}}, "agreement": "The methods agree on the sign. In r²SCAN, PBEsol and RPBE it raises the work of this parting, which isn't the easiest. They span 0.23 eV, or 8% of the largest."}, "notes_on_the_results": {"doubts": ["A form that counts on the faces moves three or more of the host's atoms by over 0.6 Å in this narrow cell, so its energy may depend on the coverage. "]}}, "structure": {"about": "The lowest form at the interface, relaxed in r²SCAN, in Å, from the guest outwards. The interface is normal to z.", "cell": [[6.001, 6.001, 0.0], [-6.001, 6.001, 0.0], [0.0, 0.0, 23.593]], "atoms": "Ti 0.00 0.00 0.00; Cu 0.01 0.00 -2.47; Al 1.52 1.48 1.43; Al 1.49 -1.52 1.43; Al -1.49 1.51 1.43; Al -1.52 -1.48 1.43; Al -2.10 -0.97 -1.32; Al -0.97 2.11 -1.32; Al 2.12 0.96 -1.32; Al 0.97 -2.11 -1.32; Ti 0.00 0.00 3.35; N -1.51 1.51 3.40; N 1.51 -1.51 3.40; N 1.51 1.51 3.40; N -1.51 -1.51 3.40; Cu -3.00 3.00 0.19; Cu 3.00 3.00 0.18; Al -3.97 0.99 -1.23; Al 0.99 3.97 -1.24; Al -0.99 -3.97 -1.23; Al 3.98 -1.00 -1.23; Al -0.96 -2.06 -3.65; Al -2.06 0.96 -3.65; Al 0.97 2.05 -3.65; Al 2.07 -0.97 -3.65; Ti 0.00 -3.02 3.48; Ti 0.00 3.02 3.48; Ti 3.02 -0.01 3.48; Ti -3.02 0.00 3.49; Cu 0.01 0.00 -4.84; Cu -3.00 3.00 -2.38; Cu -3.00 -3.00 -2.37; Al 1.45 -4.46 1.41; Al 4.46 1.45 1.41; Al -4.46 -1.46 1.41; Al -1.47 4.47 1.41; Al -3.93 -0.95 -3.58; Al -0.95 3.93 -3.58; Al 3.94 0.95 -3.58; Al 0.95 -3.94 -3.58; Ti 3.00 -3.00 3.44; Ti -3.00 -3.00 3.44; N 0.00 0.00 5.49; N -4.51 1.49 3.38; N 1.49 4.51 3.38; N 4.50 1.50 3.38; N -1.50 4.50 3.38; Ti -1.48 1.49 5.51; Ti 1.48 -1.49 5.51; Ti 1.49 1.49 5.51; Ti -1.49 -1.49 5.51; Cu 0.00 6.00 0.18; N 0.00 3.00 5.51; N -3.00 0.00 5.51; N 0.00 -3.00 5.51; N 3.00 0.00 5.51; Cu -3.00 -3.00 -4.81; Cu -3.00 3.00 -4.81; Cu -5.99 0.00 -2.34; Al -2.03 -0.97 -6.03; Al -0.97 2.04 -6.03; Al 2.04 0.97 -6.03; Al 0.98 -2.04 -6.04; Ti 0.00 -6.00 3.49; N -3.00 3.00 5.51; N -3.00 -3.00 5.51; Cu 0.01 0.00 -7.20; Al -3.95 0.96 -5.98; Al 0.97 3.95 -5.98; Al -0.96 -3.95 -5.98; Al 3.96 -0.97 -5.98; Ti -1.50 -4.49 5.50; Ti 1.51 4.49 5.50; Ti -4.49 1.50 5.50; Ti -1.50 4.49 5.50; Ti 0.01 0.00 7.63; Cu -6.00 0.00 -4.74; N -1.50 1.50 7.66; N -1.50 -1.50 7.66; N 1.50 -1.50 7.66; N 1.51 1.50 7.66; N -6.00 0.00 5.53; Ti -3.00 0.00 7.61; Ti 0.00 3.00 7.61; Ti 0.01 -3.01 7.61; Ti 3.01 0.00 7.61; Cu -2.99 3.00 -7.20; Cu -2.99 -3.00 -7.20; Al -2.05 0.95 -8.40; Al 0.96 2.05 -8.40; Al -0.95 -2.05 -8.41; Al 2.06 -0.96 -8.40; Ti -2.99 -3.00 7.63; Ti -3.00 3.00 7.63; N -4.49 1.50 7.66; N -1.50 -4.50 7.66; N 1.50 4.50 7.66; N 4.50 -1.50 7.66; Al -3.95 -0.96 -8.38; Al 3.96 0.95 -8.38; Al -0.95 3.96 -8.38; Al 0.96 -3.96 -8.38; Cu -5.99 0.00 -7.14; Cu 0.01 0.00 -9.58; Ti -6.00 0.00 7.63; N 0.01 0.00 9.71; Ti -1.50 -1.49 9.73; Ti -1.49 1.51 9.73; Ti 1.51 1.49 9.73; Ti 1.50 -1.51 9.73; N -2.99 0.00 9.69; N 0.01 3.00 9.69; N 0.01 -3.00 9.69; N 3.01 0.00 9.69; Cu -3.00 3.00 -9.58; Cu -3.00 -3.00 -9.58; N -2.99 3.00 9.71; N -2.99 -3.00 9.71; Ti -4.49 1.49 9.73; Ti -1.49 -4.49 9.73; Ti 1.50 4.49 9.73; Ti 4.50 -1.49 9.73; Al -2.00 -0.99 -10.77; Al -0.99 2.01 -10.77; Al 1.00 -2.01 -10.77; Al 2.01 1.00 -10.77; Cu -6.00 0.00 -9.55; N -6.00 0.00 9.71; Al -3.99 0.99 -10.77; Al -0.99 -4.00 -10.77; Al 1.00 4.00 -10.77; Al 4.00 -1.00 -10.77; Cu 0.01 0.00 11.62; Cu -2.99 3.00 11.62; Cu -2.99 -3.00 11.62; Cu -6.00 0.00 11.62"}, "run_times": ["relaxations with the learned potential PET-MAD, which propose the guest's sites, 3 runs (96 to 136 atoms): 52 to 140 s each on 16 vCPUs (AMD EPYC, Intel Xeon).", "r²SCAN relaxation, 10 runs (96 to 136 atoms): 94 to 1,211 s each on 8 vCPUs (AMD EPYC, Intel Xeon).", "r²SCAN single point, with a search for lower electronic states, in the DFT code (96 atoms): 359 s on 8 vCPUs (AMD EPYC).", "r²SCAN single point, with a search for lower electronic states, in the DFT code, 2 runs (96 to 136 atoms): 296 to 794 s each on 16 vCPUs (AMD EPYC, Intel Xeon).", "PBEsol stresses of the perfect crystal, for its lattice, in the DFT code (6 atoms): 51 s on 16 vCPUs (AMD EPYC).", "PBEsol single point, with a search for lower electronic states, in the DFT code, 2 runs (96 atoms): 180 to 186 s each on 8 vCPUs (AMD EPYC, Intel Xeon).", "RPBE stresses of the perfect crystal, for its lattice, in the DFT code (6 atoms): 49 s on 16 vCPUs (AMD EPYC).", "RPBE single point, with a search for lower electronic states, in the DFT code, 2 runs (96 atoms): 235 to 252 s each on 8 vCPUs (AMD EPYC).", "r²SCAN single point, with a search for lower electronic states, in the DFT code, 4 runs (136 atoms): 34 to 86 s each on one H100.", "PBEsol single point, with a search for lower electronic states, in the DFT code, 4 runs (136 atoms): 26 to 41 s each on one H100.", "PBEsol single point, with a search for lower electronic states, in the DFT code (136 atoms): 371 s on 16 vCPUs (AMD EPYC).", "RPBE single point, with a search for lower electronic states, in the DFT code, 4 runs (136 atoms): 28 to 38 s each on one H100.", "RPBE single point, with a search for lower electronic states, in the DFT code (136 atoms): 401 s on 16 vCPUs (AMD EPYC).", "r²SCAN relaxation, 4 runs (136 atoms): 21 to 35 s each on one H100.", "r²SCAN single point, with a search for lower electronic states, in the DFT code (136 atoms): 48 s on one H200.", "r²SCAN single point, with a search for lower electronic states, in the DFT code, in which at least one calculation stopped for want of memory: 670 s on 16 vCPUs (Intel Xeon).", "PBEsol single point, with a search for lower electronic states, in the DFT code (136 atoms): 27 s on one H200.", "RPBE single point, with a search for lower electronic states, in the DFT code (136 atoms): 24 s on one H200."]}